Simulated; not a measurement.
{"material": "amorphous SiO₂/largely crystalline HfO₂ with an oxide layer of 50% Mg and 50% Ti", "family": "dipole layers between amorphous silica and largely crystalline hafnia", "design": {"dopant": "Mg", "codopant": "Ti", "share": 50}, "added_cations_1e14_per_cm2": {"Mg": 3.63, "Ti": 3.63}, "method": "Learned potentials made this structure. NEP89 quenched the two films, and PET-MAD relaxed them, and then, with every mass set to 25 u, melted the middle of the stack at 5000 K, held it at 3200 K for 4.5 ps, cooled it to 1400 K in 9 ps and then to 100 K, and relaxed it. r²SCAN at 500 eV (PAW, Γ point, dipole correction) then relaxed it for up to 12 steps, towards 0.12 eV/Å. Atoms tagged 0 stayed where the potentials put them, and those tagged 2 moved as one body. The undoped stacks' and crystalline oxides' values were calculated beforehand in the DFT code, with the same PAW files. A threshold shift is the vacuum step of a blank, which is the same stack with a layer of HfO₂, less this stack's.", "check_against_measurements": "This method missed its check: for six elements, differences between mean shifts were 0.32 V off, where 0.25 was allowed and predicting no change gives 0.44. That supports a large change's direction, and not its size. The other quantities are unchecked. Measured with Ti alone, in other stacks: about +0.25 V for 1 nm of its oxide (Maeng et al., Applied Physics Letters 96, 082905, 2010).", "limits": "There is no silicon channel, gate metal or fixed charge, and the layer was put at the interface by hand. The potentials have no explicit long-range electrostatics. PET-MAD's energies favour large dipoles more than r²SCAN's do, so it probably exaggerates differences between layers. The slab's free faces can set its gap. The melt's height is fixed by an assumed volume for each oxide, which the added thickness mostly repeats.", "note": "This is one small glass. Its step scatters from glass to glass by 0.6 to 1.2 V, depending on the layer, so only the mean of many is a prediction. A state's shares are as the DFT code divides it among the atoms, and another division would give other shares.", "zero_of_the_shifts": "The blank only adds HfO₂ to HfO₂, which should shift nothing, yet its vacuum step lies 0.26 ± 0.05 V from that of the stack with no layer, for an unknown cause. So the zero of these shifts is unsure by about that much, and those from the blank were mostly more negative than the measured ones. This layer's mean shift is negative from the blank and positive from the stack with no layer, so the calculation doesn't show which way it moves a threshold.", "threshold_shift_of_all_cells_V": {"mean": -0.203, "standard_error": 0.084, "cells": 128, "mean_from_the_stack_with_no_layer": 0.062}, "r2SCAN": {"vacuum_step_hafnia_less_silica_eV": -1.481, "slab_gap_eV": 3.488, "highest_filled_state_shares": {"O": 0.95, "Si": 0.0, "Hf": 0.03, "Ti": 0.01, "Mg": 0.0}, "lowest_empty_state_shares": {"O": 0.2, "Si": 0.02, "Hf": 0.02, "Ti": 0.76, "Mg": 0.0}, "threshold_shift_V": -0.296, "largest_force_left_eV_per_angstrom": 0.05, "dopants": {"Mg": {"effective_coordination_number": 4.24, "oxygen_bond_angstrom": 2.05, "share_of_its_oxygens_on_Si": 0.56, "share_of_its_oxygens_on_Hf": 0.62}, "Ti": {"effective_coordination_number": 4.38, "oxygen_bond_angstrom": 1.864, "share_of_its_oxygens_on_Si": 0.41, "share_of_its_oxygens_on_Hf": 0.59}}, "Si_O_Si_bridges": 39, "oxygens_on_one_Si": 19, "O_O_bonds": 0}, "structure_from_the_learned_potentials": {"cell_angstrom": [10.5, 10.5, 29.0], "elements": "O O Si O Si Si Si O O O O Si O O O O O O O Si O Si O Si O Si Si O O Si O Si O O O O O Si O O Si O Si Si O O Si O O O O Si Si O O O Si O Si O O O O O O O O Si O Si Si O O O O O Hf O O Hf Hf Hf O O Hf O O O O O Hf O O Hf Hf Hf Hf O O O O O Hf O Hf O O O Hf O O O O O O O Hf Hf Hf Hf Hf O Hf Hf O O O O O O Hf O O Hf O O O Hf O O Hf O O O O Ti O Mg Ti Mg O O O O O Mg Mg Ti Ti O O O O O", "tags": "10101110010010010110101010010010010000111011101000000100111001110110001011212111111121122221121212111121122121122222111111212111111121111221111111111111111111111111", "positions_angstrom": [[3.778, 1.314, 10.03], [4.858, 1.587, 7.679], [4.925, 6.788, 9.562], [4.294, 5.002, 6.758], [9.874, 4.087, 12.434], [2.778, 2.736, 15.932], [2.404, 7.878, 15.794], [9.667, 4.363, 6.162], [8.791, 8.791, 8.305], [0.196, 5.25, 13.278], [9.619, 6.216, 7.825], [8.195, 3.984, 6.783], [3.908, 5.903, 10.453], [8.882, 0.385, 5.211], [7.023, 5.058, 6.427], [9.751, 4.137, 10.772], [2.601, 3.229, 5.946], [6.249, 0.28, 10.642], [7.722, 2.438, 10.566], [2.325, 1.642, 6.047], [6.169, 6.453, 15.786], [7.65, 1.052, 6.056], [4.144, 7.244, 12.675], [9.894, 7.629, 8.562], [6.669, 6.381, 12.674], [5.708, 5.776, 7.014], [1.197, 8.036, 6.286], [8.334, 4.275, 12.969], [0.794, 8.129, 7.883], [0.125, 5.529, 6.732], [5.79, 3.9, 12.529], [8.999, 10.402, 8.311], [2.305, 1.253, 7.65], [2.806, 4.872, 12.552], [0.942, 1.291, 5.304], [7.701, 0.554, 7.608], [5.988, 5.991, 8.602], [3.509, 1.893, 8.557], [0.772, 9.577, 11.746], [5.73, 7.753, 10.614], [3.124, 6.203, 11.843], [0.524, 9.231, 5.433], [5.72, 7.627, 12.248], [4.713, 0.59, 11.164], [1.946, 4.134, 15.555], [8.339, 3.732, 8.38], [0.331, 8.05, 11.463], [3.242, 3.494, 8.566], [4.696, 9.592, 7.123], [5.389, 7.23, 6.353], [7.774, 2.646, 6.004], [4.857, 0.524, 6.421], [4.173, 8.086, 7.03], [7.322, 4.947, 10.612], [3.883, 7.493, 8.524], [3.593, 0.827, 5.438], [8.325, 3.824, 10.0], [3.831, 9.826, 11.676], [7.011, 4.874, 12.212], [1.544, 5.079, 7.392], [6.196, 0.616, 5.523], [0.204, 2.74, 12.812], [4.887, 1.47, 12.496], [10.159, 7.485, 10.133], [0.556, 6.672, 5.665], [8.962, 0.323, 9.852], [3.766, 3.15, 17.17], [10.387, 0.167, 5.791], [2.803, 8.039, 6.17], [2.924, 4.26, 7.161], [7.777, 0.853, 10.859], [10.269, 0.291, 7.401], [9.336, 5.634, 17.898], [8.533, 1.02, 21.008], [6.062, 4.492, 21.966], [3.126, 0.964, 19.111], [1.788, 6.239, 22.942], [7.396, 6.135, 19.376], [6.771, 1.95, 14.545], [2.169, 6.331, 18.918], [0.246, 4.831, 16.513], [2.527, 9.177, 12.982], [3.568, 8.927, 14.764], [8.599, 7.713, 20.911], [9.473, 0.99, 22.72], [5.09, 2.815, 20.224], [3.202, 4.579, 19.269], [6.061, 0.992, 21.973], [8.259, 2.74, 23.067], [3.117, 7.99, 22.904], [6.95, 6.245, 21.347], [7.278, 3.688, 16.794], [7.507, 2.584, 19.371], [1.788, 9.736, 22.946], [4.032, 8.051, 21.052], [6.951, 2.741, 21.348], [2.101, 2.703, 18.912], [8.257, 6.234, 23.063], [0.27, 1.978, 19.143], [10.182, 8.699, 15.374], [7.636, 9.922, 19.391], [10.052, 10.007, 17.731], [9.474, 4.49, 22.707], [1.421, 0.041, 14.023], [6.766, 9.92, 17.538], [3.113, 0.988, 22.893], [0.036, 2.732, 22.004], [4.974, 6.262, 20.627], [6.951, 9.742, 21.351], [8.65, 4.585, 20.916], [2.436, 6.283, 21.028], [8.256, 9.736, 23.073], [0.035, 6.238, 22.007], [0.035, 9.736, 22.016], [6.06, 7.992, 21.974], [0.748, 4.485, 23.78], [4.076, 4.524, 21.078], [3.95, 0.896, 20.997], [7.376, 5.862, 17.346], [9.437, 6.15, 19.841], [5.886, 2.866, 18.152], [9.47, 6.23, 15.555], [9.473, 7.99, 22.716], [9.965, 8.035, 17.244], [3.115, 4.492, 22.892], [2.019, 9.213, 16.7], [5.096, 8.899, 17.212], [2.68, 9.744, 21.161], [6.888, 9.647, 15.546], [0.39, 7.34, 19.163], [0.512, 0.105, 15.833], [5.073, 9.737, 20.388], [0.747, 0.99, 23.789], [9.078, 1.034, 19.018], [9.362, 0.863, 14.863], [9.714, 3.308, 15.874], [1.017, 4.503, 18.31], [1.786, 2.737, 22.94], [0.746, 7.985, 23.788], [6.118, 8.807, 13.271], [5.418, 8.301, 15.294], [5.516, 5.032, 17.867], [8.1, 1.17, 17.219], [2.586, 2.724, 21.01], [1.709, 1.698, 16.619], [10.369, 6.972, 14.158], [3.675, 6.865, 16.1], [7.459, 0.011, 13.923], [5.24, 2.708, 13.775], [10.313, 0.754, 12.882], [3.285, 7.935, 19.096], [9.748, 7.699, 12.639], [1.332, 6.798, 16.8], [3.348, 2.323, 14.478], [1.675, 7.516, 14.321], [1.828, 3.686, 13.569], [3.477, 9.714, 18.133], [8.234, 2.301, 15.77], [4.656, 5.282, 16.256], [8.382, 0.495, 12.301], [4.957, 4.214, 14.962], [7.984, 7.904, 17.411], [1.854, 7.346, 11.678], [5.545, 1.003, 17.737]]}, "structure_after_r2SCAN": {"cell_angstrom": [10.5, 10.5, 29.0], "elements": "O O Si O Si Si Si O O O O Si O O O O O O O Si O Si O Si O Si Si O O Si O Si O O O O O Si O O Si O Si Si O O Si O O O O Si Si O O O Si O Si O O O O O O O O Si O Si Si O O O O O Hf O O Hf Hf Hf O O Hf O O O O O Hf O O Hf Hf Hf Hf O O O O O Hf O Hf O O O Hf O O O O O O O Hf Hf Hf Hf Hf O Hf Hf O O O O O O Hf O O Hf O O O Hf O O Hf O O O O Ti O Mg Ti Mg O O O O O Mg Mg Ti Ti O O O O O", "tags": "10101110010010010110101010010010010000111011101000000100111001110110001011212111111121122221121212111121122121122222111111212111111121111221111111111111111111111111", "positions_angstrom": [[3.748, 1.274, 10.024], [4.858, 1.587, 7.679], [4.887, 6.735, 9.557], [4.294, 5.002, 6.758], [9.774, 3.927, 12.466], [2.668, 2.528, 15.907], [2.27, 7.671, 15.77], [9.667, 4.363, 6.162], [8.791, 8.791, 8.305], [0.093, 5.075, 13.327], [9.619, 6.216, 7.825], [8.195, 3.984, 6.783], [3.842, 5.832, 10.401], [8.882, 0.385, 5.211], [7.023, 5.058, 6.427], [9.66, 4.001, 10.807], [2.601, 3.229, 5.946], [6.172, 0.143, 10.57], [7.592, 2.342, 10.503], [2.325, 1.642, 6.047], [6.042, 6.268, 15.793], [7.65, 1.052, 6.056], [4.035, 7.086, 12.658], [9.894, 7.629, 8.562], [6.547, 6.206, 12.722], [5.708, 5.776, 7.014], [1.197, 8.036, 6.286], [8.225, 4.097, 12.986], [0.794, 8.129, 7.883], [0.125, 5.529, 6.732], [5.686, 3.724, 12.52], [8.999, 10.402, 8.311], [2.305, 1.253, 7.65], [2.707, 4.699, 12.457], [0.942, 1.291, 5.304], [7.701, 0.554, 7.608], [5.988, 5.991, 8.602], [3.509, 1.893, 8.557], [0.664, 9.417, 11.802], [5.684, 7.647, 10.653], [3.03, 6.054, 11.791], [0.524, 9.231, 5.433], [5.624, 7.459, 12.268], [4.643, 0.449, 11.124], [1.834, 3.919, 15.524], [8.339, 3.732, 8.38], [0.236, 7.897, 11.491], [3.242, 3.494, 8.566], [4.696, 9.592, 7.123], [5.389, 7.23, 6.353], [7.774, 2.646, 6.004], [4.857, 0.524, 6.421], [4.173, 8.086, 7.03], [7.238, 4.838, 10.637], [3.883, 7.493, 8.524], [3.593, 0.827, 5.438], [8.246, 3.733, 10.0], [3.709, 9.705, 11.615], [6.909, 4.707, 12.228], [1.544, 5.079, 7.392], [6.196, 0.616, 5.523], [0.101, 2.574, 12.825], [4.872, 1.249, 12.5], [10.099, 7.412, 10.123], [0.556, 6.672, 5.665], [8.938, 0.299, 9.859], [3.655, 2.94, 17.146], [10.387, 0.167, 5.791], [2.803, 8.039, 6.17], [2.924, 4.26, 7.161], [7.683, 0.761, 10.824], [10.269, 0.291, 7.401], [9.229, 5.419, 17.877], [8.406, 0.782, 21.004], [5.933, 4.242, 21.955], [3.013, 0.727, 19.092], [1.658, 5.989, 22.932], [7.278, 5.877, 19.364], [6.655, 1.767, 14.562], [2.06, 6.086, 18.908], [0.127, 4.634, 16.474], [2.45, 9.02, 12.971], [3.452, 8.724, 14.76], [8.468, 7.464, 20.9], [9.343, 0.74, 22.709], [4.961, 2.565, 20.221], [3.089, 4.332, 19.258], [5.931, 0.742, 21.962], [8.129, 2.49, 23.056], [2.987, 7.74, 22.893], [6.821, 5.995, 21.336], [7.18, 3.472, 16.82], [7.379, 2.354, 19.371], [1.658, 9.486, 22.935], [3.907, 7.805, 21.045], [6.821, 2.491, 21.337], [1.986, 2.464, 18.882], [8.127, 5.984, 23.052], [0.15, 1.755, 19.134], [10.052, 8.495, 15.382], [7.498, 9.698, 19.387], [9.934, 9.783, 17.744], [9.345, 4.24, 22.696], [1.326, -0.146, 14.051], [6.648, 9.724, 17.52], [2.983, 0.738, 22.882], [-0.094, 2.482, 21.993], [4.847, 6.011, 20.622], [6.821, 9.492, 21.34], [8.524, 4.343, 20.91], [2.306, 6.032, 21.014], [8.126, 9.486, 23.062], [-0.095, 5.988, 21.996], [-0.095, 9.486, 22.005], [5.93, 7.742, 21.963], [0.618, 4.235, 23.769], [3.95, 4.271, 21.076], [3.819, 0.649, 20.989], [7.266, 5.654, 17.334], [9.314, 5.895, 19.827], [5.755, 2.667, 18.151], [9.301, 6.03, 15.545], [9.343, 7.74, 22.705], [9.845, 7.822, 17.26], [2.985, 4.242, 22.881], [1.884, 8.996, 16.685], [4.971, 8.715, 17.201], [2.54, 9.494, 21.147], [6.791, 9.439, 15.54], [0.279, 7.081, 19.173], [0.384, -0.091, 15.822], [4.941, 9.489, 20.386], [0.618, 0.74, 23.778], [8.962, 0.805, 19.02], [9.245, 0.649, 14.844], [9.612, 3.099, 15.851], [0.909, 4.269, 18.262], [1.657, 2.487, 22.93], [0.617, 7.735, 23.777], [5.992, 8.652, 13.28], [5.303, 8.113, 15.297], [5.397, 4.831, 17.843], [8.029, 0.956, 17.21], [2.451, 2.475, 21.002], [1.598, 1.496, 16.607], [10.216, 6.822, 14.184], [3.529, 6.654, 16.1], [7.305, -0.148, 13.899], [5.149, 2.52, 13.768], [10.187, 0.594, 12.894], [3.175, 7.685, 19.078], [9.627, 7.507, 12.625], [1.186, 6.592, 16.763], [3.258, 2.12, 14.454], [1.54, 7.338, 14.299], [1.75, 3.527, 13.532], [3.321, 9.468, 18.118], [8.128, 2.1, 15.778], [4.542, 5.09, 16.241], [8.244, 0.389, 12.284], [4.856, 4.01, 14.956], [7.868, 7.695, 17.429], [1.762, 7.196, 11.666], [5.458, 0.826, 17.686]]}, "run_times": ["melt and quench of 2 cells with the learned potential PET-MAD, 64 runs (164 atoms): 3,174 to 5,339 s each on 4 vCPUs (AMD EPYC, Intel Xeon).", "r²SCAN relaxation, 128 runs (164 atoms): 105 to 850 s each on 16 vCPUs (AMD EPYC, Intel Xeon).", "HSE06 single point, 4 runs (164 atoms): 424 to 1,184 s each on 16 vCPUs (AMD EPYC, Intel Xeon)."]}